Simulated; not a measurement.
{"formula": "CsCaCuF6", "space_group": "Imma", "property": "effective masses", "method": {"name": "r²SCAN without spin–orbit coupling or phonons, as the bare bands' conductivity masses, averaged over each edge's carriers at 300 K", "program": "The DFT code and BoltzTraP2 26.3.1"}, "notes": ["A carrier's mass is the harmonic mean over directions.", "The distance to the next band is the least at one k-point, among the states within 0.1 eV of the edge.", "The moments are held in their order, which a real crystal may have lost at 300 K. Another order, even of nearly the same energy, can halve or double a heavy mass.", "Values are capped at 50 mₑ. A heavier mass is only rough, and the interpolation's noise can make it far too light.", "Coordinates of k are in the reciprocal axes of the conventional cell.", "The remaining notes are on the crystal's structure and ground state.", "r²SCAN can choose the wrong magnetic order, or give one to a crystal that really has none."], "caution": "Some of these results are doubtful; see the notes after them.", "structure": {"cell": {"a": 7.486, "b": 7.795, "c": 10.149}, "sites": [["Cs", "4e", 0, 0.25, 0.6026], ["Ca", "4a", 0, 0, 0], ["Cu", "4c", 0.25, 0.25, 0.25], ["F", "4e", 0, 0.25, 0.2358], ["F", "4e", 0, 0.25, 0.8996], ["F", "16j", 0.2517, 0.0799, 0.1191]], "relaxed_in": "r²SCAN", "starting_structure": "a calculated one from the Alexandria database"}, "values": {"electron_mass_mₑ": 3.0, "electron_masses_by_direction_mₑ": {"along a": 1.0, "along c": "over 50", "along b": "over 50"}, "electron_density_of_states_mass_mₑ": 10, "effective_density_of_conduction_states_at_300_K_per_cm3": 8.1e+20, "conduction_bottom_at": "near k = (0.54, 0, 0.03)", "distance_to_the_next_conduction_band_of_its_spin_eV": 0.43, "hole_mass_mₑ": 13, "hole_masses_by_direction_mₑ": {"along c": 7.7, "along b": 12, "along a": "over 50"}, "hole_density_of_states_mass_mₑ": 14, "effective_density_of_valence_states_at_300_K_per_cm3": 1.3e+21, "valence_top_at": "zone-boundary point k = (0.5, 0, 0.5)", "distance_to_the_next_valence_band_of_its_spin_eV": 0.38}, "ground_state": {"method": "r²SCAN", "program": "dft", "energy_above_hull_meV_per_atom": 5, "magnetic_order": "antiferromagnetic"}, "notes_on_the_results": {"notes": ["The conduction band comes within 0.02 eV of its bottom at the zone-boundary point k = (0.5, 0, 0.5) too.", "Electrons, whose edge lies at a point near k = (0.54, 0, 0.03): 1.03 mₑ along a, 74 along c and 110 along b, with a harmonic mean of 3.02. Their band comes within 0.02 eV of that edge at the zone-boundary point k = (0.5, 0, 0.5), where the gap counts as direct. Their density-of-states mass, with all bands and valleys, is 10.2 mₑ. At the edge's own wavevector, the next band of its spin lies 0.60 eV higher. Among the states within 0.1 eV of the edge, that vertical distance falls to about 0.43 eV.", "Holes, whose edge lies at the zone-boundary point k = (0.5, 0, 0.5): 7.72 mₑ along c, 11.6 along b and 56 along a, with a harmonic mean of 12.9. Their density-of-states mass, with all bands and valleys, is 13.8 mₑ. At the edge's own wavevector, the next band of its spin lies 0.54 eV lower. Among the states within 0.1 eV of the edge, that vertical distance falls to about 0.38 eV.", "HSE06 puts the conduction bottom at zone-boundary point k = (0.5, 0.5, 0), so the electrons' masses may differ from these.", "HSE06 puts the valence top at zone-boundary point k = (0.5, 0.5, 0), so the holes' masses may differ from these.", "The gap of these bands, 1.62 eV, is well under HSE06's, 3.76, but HSE06 can overstate the gaps of such compounds, so either may be the nearer.", "The remaining notes are on the crystal's structure and ground state.", "Without a U, the gap in r²SCAN of a compound with moments on an open d shell can be several times too narrow."], "on_the_method": {"known_error": "We have no test on magnets or on bands as narrow as its electrons' and holes', whose masses depend strongly on the functional, and whose real carriers often hop as small polarons."}}, "run_times": {"this_property": ["r²SCAN single point with band energies, 6 runs (18 atoms, 5×5×5 k-mesh, spin-polarised): from 10 s (bands at 1 k-point) to 64 s (bands at 320 k-points) on 16 vCPUs, summing to 4.2 min.", "BoltzTraP2, band interpolation and Boltzmann transport (18 atoms, 6 bands, 581 irreducible k-points): 7 s on 4 vCPUs (AMD EPYC).", "Together these used 68 vCPU-minutes."]}}